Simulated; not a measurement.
{"formula": "InSb", "space_group": "F-43m", "property": "a dopant's or impurity's charge states, levels and formation energy", "of": {"defect": "Au on In's site"}, "series": ["Guests on In's site in InSb (F-43m)", "Au on In's site in different crystals"], "results": {"r²SCAN+rVV10": {"method": {"name": "r²SCAN+rVV10 supercell at one k-point, searched from several starting structures in PBEsol, corrected for its size, and set against HSE06's band edges, with the energies of the states that are stable or nearly so from a larger supercell of 128 atoms at four k-points", "program": "VASP 6.6.1 for the supercells and the alignment of the band edges, and our DFT code for the host's permittivities, gap in HSE06 and competing phases, with our own scripts for the search, the relaxations and the size correction", "known_error": "As it's run here, against 33 measured levels of 4d and 5d metals on a site (21 in Si or Ge), this method was 0.18 eV off on average, or 14% of the gap (35% at worst), and mostly too high, where guessing mid-gap is 26% off. Any that it didn't find in the gap (5) count as at its edge. That passed our mark. For impurities of all sorts it missed our pass mark in Ge, since it lacked over a fifth of the levels and it often mistook the change from one guest to another: 29 levels were 24% of the gap off on average, and mostly too high. The tests of the method as it's run here weren't blind: the calculation, and our rules for which values count, were refined after results on those cases had been seen, though nothing was fitted to them. Formation energies were checked only for 8 interstitial 3d metals in Si, and were 0.43 eV (16%) from measured ones on average, and mostly too low.", "formation_energies": "They are VASP's, all raised by 0.08 eV, which is our DFT code's difference from it on single points at a charge of −1, each with its own elements. That is because VASP's PAW files here are lighter."}, "values": {"host_band_gap_in_HSE06_eV": 0.36, "stable_charges": [0, -1, -2], "transition_levels": [{"charges": "0/-1", "above_valence_band_eV": 0.16, "below_conduction_band_eV": 0.2, "kind": "probably a shallow acceptor"}, {"charges": "-1/-2", "above_valence_band_eV": 0.36, "below_conduction_band_eV": 0.0}], "formation_energy_with_fermi_level_at_valence_band_top_eV": {"0": 1.48, "-1": 1.64, "-2": 2.0}, "formation_energy_with_fermi_level_in_mid_gap_eV": 1.46, "growth_for_these_energies": {"favours_the_defect": "most", "chemical_potentials_from_elements_at_0_K_eV": {"Au": -0.14, "In": -0.4}, "in_equilibrium_with": ["solid AuSb₂ from the Materials Project", "solid AuIn from OQMD"]}, "unpaired_electrons": {"0": null, "-1": 1, "-2": 0}}, "bader_charges": {"method": "Bader's partition of r²SCAN+rVV10's density in our DFT code, on VASP's structures and spins, in units of e. They are usually much smaller than formal charges.", "by_the_cell's_charge": {"0": {"guest": -0.56, "atom_that_it_replaces": 0.53, "nearest_neighbours": [{"element": "Sb", "count": 4, "mean_charge": -0.23, "in_the_perfect_crystal": -0.53}]}, "−1": {"guest": -0.57, "atom_that_it_replaces": 0.53, "nearest_neighbours": [{"element": "Sb", "count": 4, "mean_charge": -0.26, "in_the_perfect_crystal": -0.53}]}, "−2": {"guest": -0.59, "atom_that_it_replaces": 0.53, "nearest_neighbours": [{"element": "Sb", "count": 4, "mean_charge": -0.29, "in_the_perfect_crystal": -0.53}]}}}, "second_code": {"method": "Our DFT code repeated the stable states in r²SCAN+rVV10 as single points on VASP's structures and spins, with its own PAW files and its own energies of the elements. It then searched each for a lower electronic state, with the spin free and the atoms held. The structures, the band edges, any change in a larger supercell and any hydrogen-like estimate are taken from the first calculation, so those aren't checked.", "levels_above_valence_band": {"(0/−1)": {"VASP_eV": 0.16, "dft_eV": 0.16, "difference_as_percent_of_the_gap": -0.6}, "(−1/−2)": {"VASP_eV": 0.36, "dft_eV": 0.36, "difference_as_percent_of_the_gap": 0.6}}, "formation_energy_from_the_elements_in_mid_gap": {"VASP_eV": 1.65, "dft_eV": 1.72, "difference_as_percent": 4.6}, "search_by_charge": {"0": "It found no state more than 0.05 eV lower.", "−1": "It found no state more than 0.05 eV lower.", "−2": "It found no state more than 0.05 eV lower."}}}, "HSE06": {"method": {"name": "HSE06 supercell at one k-point, with the atoms relaxed from where r²SCAN+rVV10 left them after a search in PBEsol, and corrected for its size, with r²SCAN+rVV10's changes of energy in a larger supercell of 128 atoms at four k-points", "program": "Our DFT code, after the semilocal runs in VASP 6.6.1, with our own scripts for the search, the relaxations and the size correction", "known_error": "As it's run here, against 33 measured levels of 4d and 5d metals on a site (21 in Si or Ge), this method was 0.12 eV off on average, or 10% of the gap (32% at worst), and mostly too high, where guessing mid-gap is 26% off. Any that it didn't find in the gap (6) count as at its edge. That passed our mark. For impurities of all sorts it missed our pass mark in Ge, since it lacked over a fifth of the levels and it often mistook the change from one guest to another: 30 levels were 24% of the gap off on average, and mostly too high. The tests of the method as it's run here weren't blind: the calculation, and our rules for which values count, were refined after results on those cases had been seen, though nothing was fitted to them."}, "values": {"host_band_gap_eV": 0.36, "stable_charges": null, "transition_levels": [{"charges": "0/-1", "above_valence_band_eV": null, "below_conduction_band_eV": null}]}}, "DD-RSH-CAM": {"method": {"name": "DD-RSH-CAM supercell at one k-point, with the atoms relaxed from where r²SCAN+rVV10 left them after a search in PBEsol, and corrected for its size, with r²SCAN+rVV10's changes of energy in a larger supercell of 128 atoms at four k-points", "program": "Our DFT code, after the semilocal runs in VASP 6.6.1, with our own scripts for the search, the relaxations and the size correction", "known_error": "As it's run here, against 31 measured levels of 4d and 5d metals on a site (21 in Si or Ge), this method was 0.17 eV off on average, or 13% of the gap (32% at worst), and mostly too high, where guessing mid-gap is 25% off. Any that it didn't find in the gap (6) count as at its edge. That passed our mark. It gave no value for 2 more. For impurities of all sorts it missed our pass mark in Ge, since it lacked over a fifth of the levels and it often mistook the change from one guest to another: 30 levels were 23% of the gap off on average, and mostly too high. The tests of the method as it's run here weren't blind: the calculation, and our rules for which values count, were refined after results on those cases had been seen, though nothing was fitted to them."}, "values": {"host_band_gap_eV": 0.44, "stable_charges": null, "transition_levels": [{"charges": "0/-1", "above_valence_band_eV": null, "below_conduction_band_eV": null}]}}}, "agreement": "This defect has settled charges or levels only in r²SCAN+rVV10, so no other functional confirms them.", "formation_energy_from_the_elements_in_mid_gap": {"about": "The guest comes from its element at 0 K, and any atom that it replaces returns to its own, so no compound limits their chemical potentials. The Fermi level is in the middle of HSE06's gap, and each method has its own lowest charge there. The elements have r²SCAN's structures and magnetic orders in each method, but for weak moments and moves worth under 0.05 eV, and any change that r²SCAN found in a larger supercell is added in each. Unless it's noted otherwise, the r²SCAN and rev-vdW-DF2 values are VASP's, shifted by our DFT code's difference from it on single points in r²SCAN. The HSE06 value comes from the same code and supercells as its levels, with no dispersion forces. The rev-vdW-DF2 value comes from single points in VASP on r²SCAN's structures and spins, at each charge within 0.5 eV of the lowest in r²SCAN. HSE06's and rev-vdW-DF2's formation energies haven't been checked against measurements.", "r²SCAN+rVV10": {"program": "VASP, shifted towards our DFT code", "charge": -1, "energy_eV": 1.72}, "HSE06": {"no_value": "It isn't settled in this method."}, "rev-vdW-DF2": {"program": "VASP, shifted towards our DFT code", "charge": -1, "energy_eV": 1.39}, "agreement": {"on_the_sign": "they agree", "spread_as_percent_of_the_mean_size": 21}}, "explaining_quantities": {"about": "These are for the first supercell, and the charges that came out stable, except those whose energy is only an estimate. Each functional relaxes from the last one's structure, and stops once it's predicted to gain under 8 meV more (16 in r²SCAN, after its first step), so distances may be a few hundredths of an Å off its own minimum, or still the last one's. One k-point can split bonds that should be equal, by as much as 6% for a soft centre in a narrow gap, and so a splitting of that size doesn't show a real distortion. A guest's move off its site may be false too. Orbitals are Kohn–Sham ones at the supercell's one k-point, which misses the band edges, and count from that functional's own valence-band top with no correction for the cell's charge, so they aren't transition levels. The nearest atoms needn't all be bonded.", "host_band_edges_on_r²SCAN+rVV10's_structure_with_the_mean_potentials_aligned": {"r²SCAN+rVV10": {"valence_band_top_eV": 0.0, "conduction_band_bottom_eV": 0.11}, "HSE06": {"valence_band_top_eV": -0.2, "conduction_band_bottom_eV": 0.16}}, "host_static_permittivity_in_HSE06_principal_values": [16.0, 16.0, 16.0], "r²SCAN+rVV10": {"moments_and_shares": "within VASP's atomic spheres", "nearest_atoms_of_the_replaced_atom_Å": {"Sb": [2.82, 2.82, 2.82, 2.82]}, "by_charge": {"0": {"is_settled": false, "no_atom_moved_in_this_functional": true, "nearest_atoms_Å": {"Sb": [2.63, 2.64, 2.67, 2.67]}, "guest_off_its_site_Å": 0.01, "largest_move_of_a_host_atom_Å": 0.19, "the_cell's_moment_μB": 0, "highest_filled_orbital": {"eV": -0.21, "percent_on_the_guest": 16}, "lowest_empty_orbital": {"eV": 0.19, "percent_on_the_guest": 12}}, "-1": {"no_atom_moved_in_this_functional": true, "nearest_atoms_Å": {"Sb": [2.64, 2.64, 2.67, 2.67]}, "guest_off_its_site_Å": 0.01, "largest_move_of_a_host_atom_Å": 0.19, "the_cell's_moment_μB": 1, "moment_on_the_guest_μB": 0.08, "highest_filled_orbital": {"eV": 0.11, "percent_on_the_guest": 11}, "lowest_empty_orbital": {"eV": 0.27, "percent_on_the_guest": 15}}, "-2": {"no_atom_moved_in_this_functional": true, "nearest_atoms_Å": {"Sb": [2.64, 2.65, 2.65, 2.65]}, "guest_off_its_site_Å": 0.1, "largest_move_of_a_host_atom_Å": 0.27, "the_cell's_moment_μB": 0, "highest_filled_orbital": {"eV": 0.21, "percent_on_the_guest": 15}, "lowest_empty_orbital": {"eV": 1.26, "percent_on_the_guest": 1}}}}, "HSE06": {"moments_and_shares": "Hirshfeld's and Voronoi's, in our DFT code", "nearest_atoms_of_the_replaced_atom_Å": {"Sb": [2.82, 2.82, 2.82, 2.82]}, "by_charge": {"0": {"is_settled": false, "nearest_atoms_Å": {"Sb": [2.66, 2.67, 2.7, 2.7]}, "guest_off_its_site_Å": 0.0, "largest_move_of_a_host_atom_Å": 0.16, "the_cell's_moment_μB": 0, "highest_filled_orbital": {"eV": -0.27, "percent_on_the_guest": 11}, "lowest_empty_orbital": {"eV": 0.31, "percent_on_the_guest": 10}}, "-1": {"is_settled": false, "nearest_atoms_Å": {"Sb": [2.67, 2.67, 2.7, 2.7]}, "guest_off_its_site_Å": 0.0, "largest_move_of_a_host_atom_Å": 0.16, "the_cell's_moment_μB": 1, "moment_on_the_guest_μB": 0.13, "highest_filled_orbital": {"eV": 0.06, "percent_on_the_guest": 7}, "lowest_empty_orbital": {"eV": 0.46, "percent_on_the_guest": 13}}}}, "DD-RSH-CAM": {"moments_and_shares": "Hirshfeld's and Voronoi's, in our DFT code", "nearest_atoms_of_the_replaced_atom_Å": {"Sb": [2.82, 2.82, 2.82, 2.82]}, "by_charge": {"0": {"is_settled": false, "nearest_atoms_Å": {"Sb": [2.66, 2.66, 2.7, 2.7]}, "guest_off_its_site_Å": 0.01, "largest_move_of_a_host_atom_Å": 0.17, "the_cell's_moment_μB": 0, "highest_filled_orbital": {"eV": -0.25, "percent_on_the_guest": 10}, "lowest_empty_orbital": {"eV": 0.38, "percent_on_the_guest": 8}}, "-1": {"is_settled": false, "nearest_atoms_Å": {"Sb": [2.67, 2.67, 2.7, 2.7]}, "guest_off_its_site_Å": 0.01, "largest_move_of_a_host_atom_Å": 0.16, "the_cell's_moment_μB": 1, "moment_on_the_guest_μB": 0.11, "highest_filled_orbital": {"eV": 0.07, "percent_on_the_guest": 6}, "lowest_empty_orbital": {"eV": 0.49, "percent_on_the_guest": 11}}}}}, "structure": {"host": {"relaxed_in": "r²SCAN+rVV10", "relaxed_by": "our DFT code", "cell": {"a": 6.521}, "sites": [["In", "4a", 0, 0, 0], ["Sb", "4c", 0.25, 0.25, 0.25]], "starting_structure": "a measured one from the Crystallography Open Database"}, "defect_in_r²SCAN+rVV10": {"supercell_vectors_Å": [[9.781, 0.0, -9.781], [0.0, 9.781, -9.781], [9.781, 9.781, 0.0]], "the_16_nearest_atoms_from_the_guest_by_charge_Å": {"0, not settled": [["Sb", 1.52, 1.52, 1.53], ["Sb", -1.52, 1.52, -1.53], ["Sb", -1.52, -1.58, 1.53], ["Sb", 1.53, -1.58, -1.52], ["In", -3.21, 0.01, 3.21], ["In", 3.22, 0.02, -3.21], ["In", -3.22, 0.07, -3.22], ["In", 3.22, 0.08, 3.23], ["In", -3.23, -3.23, 0.03], ["In", 3.24, -3.22, -0.02], ["In", 0.05, -3.23, -3.23], ["In", -0.02, -3.23, 3.24], ["In", 0.05, 3.25, 3.22], ["In", 3.22, 3.26, 0.06], ["In", -3.22, 3.25, -0.06], ["In", -0.05, 3.25, -3.23]], "-1": [["Sb", 1.52, 1.53, 1.52], ["Sb", -1.52, 1.54, -1.52], ["Sb", -1.53, -1.55, 1.54], ["Sb", 1.54, -1.55, -1.53], ["In", -3.21, 0.07, -3.21], ["In", 3.22, -0.01, -3.21], ["In", -3.21, -0.01, 3.22], ["In", 3.22, 0.08, 3.22], ["In", -3.22, -3.22, 0.05], ["In", 0.06, -3.23, -3.23], ["In", 3.23, -3.22, -0.03], ["In", -0.04, -3.23, 3.24], ["In", 3.22, 3.24, 0.06], ["In", 0.06, 3.24, 3.22], ["In", -0.06, 3.25, -3.22], ["In", -3.22, 3.25, -0.06]], "-2": [["Sb", 1.5, 1.58, 1.5], ["Sb", -1.54, -1.46, 1.58], ["Sb", 1.59, -1.46, -1.54], ["Sb", -1.49, 1.61, -1.49], ["In", 0.11, -3.15, -3.2], ["In", -3.21, -3.16, 0.11], ["In", -3.18, 0.16, -3.18], ["In", -0.05, -3.15, 3.25], ["In", 3.26, -3.15, -0.05], ["In", 3.22, 0.16, 3.21], ["In", -0.02, 3.29, -3.19], ["In", -3.19, 3.3, -0.02], ["In", 3.22, 3.27, 0.07], ["In", 3.28, 0.01, -3.21], ["In", -3.22, 0.02, 3.27], ["In", 0.07, 3.27, 3.22]]}}}, "notes": {"on all the methods": ["Charges from +2 to −2 were calculated, in a supercell of 54 atoms whose images lie 13.8 Å apart. There, at one mean-value k-point, away from Γ, VASP relaxed 31 defect structures with PBEsol, and then, with r²SCAN+rVV10, the best at each charge that the defect held. A relaxation stops, often at its first step in the second functional, once it is predicted to gain under 4 meV more in the first or 8 meV in the second (16 after its first step), and that gain is counted. One that runs out of steps may have up to 50 meV left. The size correction (after Kumagai and Oba) uses a static permittivity of 16.0, from our DFT code's perturbation theory with HSE06. That permittivity may not be converged. Of the structures in PBEsol, 16 began from random distortions, at charges of +1, 0, −1 and −2. Where PBEsol left other forms near the best there, the lowest few were relaxed in r²SCAN+rVV10 too. That stage found no clearly lower state that is counted.", "An electron that might trap itself beside it wasn't sought.", "Only the nearest neighbours are listed, so longer bonds may be left out.", "Every value leaves out spin–orbit coupling. It is strong in the 5d shell of Au, so any level or spin that involves that shell is less sure.", "The host was relaxed with its symmetry kept. On a coarser k-mesh that both codes took, VASP's gap with the supercell's PAW files differs from our DFT code's in HSE06 by +0.021 eV (+5.8%), and in DD-RSH-CAM by +0.098 eV (+22.5%). The conduction-band bottom is set by our DFT code's gap, so depths below it from VASP's cells would change by as much against VASP's own.", "DD-RSH-CAM's share of exact exchange comes from the electronic permittivity in HSE06, since r²SCAN nearly closes the gap, and wasn't made self-consistent. Fitted to the screening in the random-phase approximation on r²SCAN's bands, its inverse range is 1.12 Å⁻¹.", "Spin–orbit coupling closes the host's gap in r²SCAN, or nearly does, and may invert its bands, so that gap's change may understate how far the edges move.", "The search can still miss a lower structure. In 91 settled defects of a random sample, twelve further random starting structures at each charge that they held lowered the least energy at some Fermi level by over 0.1 eV in 11, in r²SCAN's first supercell. The median of those falls was 0.4 eV (17% of the gap), and the largest 1.9 eV. Counting unstable charges too, 27 of 424 states fell by over 0.1 eV. This record's values include no such further random structures.", "To scale any error here, 0.1 eV is 28% of this crystal's gap in HSE06. The tests and other runs of ours that the methods' notes cite mostly used earlier builds of the programs."], "on r²SCAN+rVV10": ["Aligned by the mean electrostatic potential, HSE06's valence-band top lies 0.20 eV below r²SCAN+rVV10's, and its conduction-band bottom 0.05 eV above r²SCAN+rVV10's, whose gap is 0.11 eV with the supercell's settings. Spin–orbit coupling is left out, and may narrow that gap by up to a few tenths of an eV. Unless it is said below, a deep level stays put while those edges move, so its depth changes by that edge's shift.", "With r²SCAN+rVV10, VASP also relaxed the states that are stable or nearly so in a larger supercell, of 128 atoms whose images lie 18.4 Å apart, and corrected them likewise. That changed their energies by +0.04 eV at +1, +0.15 eV at 0, +0.09 eV at −1 and −0.01 eV at −2. In that cell they and the perfect crystal were last relaxed with four k-points in place of one, which by itself changed their energies by up to 0.01 eV, except that a state with a trapped or a widely spread carrier kept one, and takes that change from a state without it. The results include those changes, while the structures and the relaxation that follows a capture are the first cell's. Any other charge takes the change of the nearest one that was repeated. Counting from the valence-band top, the first cell alone gave (0/−1) at 0.22 eV. A still larger cell might move the formation energy by up to as much again, either way.", "At a charge of 0 and −1 the hole has a wide orbital made of the band's own states, so that hole's energy is counted from the valence-band top, and moves with it from r²SCAN to HSE06.", "At a charge of 0, it has 4 Sb at 2.63 to 2.67 Å, where In had 4 Sb at 2.82 Å. At a charge of −1, with one unpaired electron and 48% of the atoms' spin on one Au and three Sb, it has 4 Sb at 2.64 to 2.67 Å, where In had 4 Sb at 2.82 Å. At a charge of −2, it has 4 Sb at 2.65 Å, where In had 4 Sb at 2.82 Å.", "The following capture's numbers are only for information, and aren't settled, since a carrier has a wide orbital, which so small a cell confines. At a charge of 0 the defect can capture an electron from the conduction-band bottom, which frees 0.20 eV. The atoms then move, by 0.9 amu^½ Å in mass-weighted distance, and give 0.03 eV to phonons, so the emission peaks at 0.17 eV. They relax too little within the cell for the phonons' energy to be told from noise, but by a classical estimate the band is 0.10 eV wide at half its height at 300 K. As it came, that energy is 19 meV, for a Huang–Rhys factor of 1.7, which is only for information. The two states' parabolas cross 0.22 eV up, which is the classical barrier to capture without light. Any error in HSE06's gap passes into these energies.", "Where Au has a partly filled d or f shell, its levels are less sure, since r²SCAN misplaces such a shell. The spin isn't settled, since in the first supercell, with two unpaired electrons the charge of 0 lies only about 0.08 eV higher than with none. That near the conduction-band bottom, and at so high a charge, (−1/−2) may not lie in the gap at all, given the error of the correction for the cell's size.", "With the Fermi level at the valence-band top, the formation energy is 2.06 eV at a charge of +2 and 1.62 eV at +1. By these runs those charges are never stable, and in a larger cell the defect may not keep them.", "The level (0/−1) is probably shallow, since nearly all of its depth is the correction for the cell's size. The charge −1 is stable by only 0.10 eV, which is within this method's error, so it may not be stable at all.", "The chemical potentials rest on energies at 0 K in r²SCAN+rVV10, by our DFT code, of the elements, the host and any competing phases, each relaxed within its symmetry and searched for lower magnetic states in small cells. Those phases were picked from lists of known and predicted crystals by earlier calculations and learned potentials' estimates, so one may have been missed. Unmeasured cells that seem to be only the host with a little of the guest weren't counted.", "The potentials depend on a compound of which our lists have no measured structure. If it isn't really so stable, the defect would usually cost less."], "on HSE06": ["Our DFT code then relaxed the perfect cell and six of the defect's structures in HSE06, on the same lattice but without dispersion forces. The perfect cell's atoms hardly moved. The valence-band top is the perfect cell's highest level, moved by HSE06's step from its k-point to the true top, and the gap of 0.4 eV is HSE06's by our DFT code. Spin–orbit coupling is left out, and may narrow that gap by up to a few tenths of an eV.", "A carrier is widely spread in the hybrid. Such an electron's level is less sure, and for interstitial 3d metals in Si has come out too shallow. The levels beside a charge of −1 aren't settled.", "At each structure's end our DFT code searched for a lower electronic state, with the net spin free. The atoms were held in that search, so it can miss a state that is lower only once they have moved. For the states that count it found none more than 0.03 eV lower.", "With r²SCAN+rVV10, VASP also relaxed the states that are stable or nearly so in a larger supercell, of 128 atoms whose images lie 18.4 Å apart, and corrected them likewise. That changed their energies by +0.04 eV at +1, +0.15 eV at 0, +0.09 eV at −1 and −0.01 eV at −2. In that cell they and the perfect crystal were last relaxed with four k-points in place of one, which by itself changed their energies by up to 0.01 eV, except that a state with a trapped or a widely spread carrier kept one, and takes that change from a state without it. HSE06 wasn't run in that cell, and its energies at those charges are given the same changes. Any other charge takes the change of the nearest one that was repeated.", "As the Fermi level rises through the gap, the defect's charge seems to go from 0 to −1. (0/−1) isn't settled, and came out 0.19 eV above the valence-band top and 0.18 eV below the conduction-band bottom. No positive state was found to be stable in the gap (though the crossing (+1/0) lies only 0.08 eV inside the valence band).", "Counting from the valence-band top, the study from r²SCAN+rVV10's energies, in the same gap, has (0/−1) at 0.16 eV; (−1/−2) at 0.36 eV.", "At a charge of 0, it has 4 Sb at 2.66 to 2.70 Å, where In had 4 Sb at 2.82 Å. At a charge of −1, with one unpaired electron and 54% of the atoms' spin on three Sb and one Au, it has 4 Sb at 2.67 to 2.70 Å, where In had 4 Sb at 2.82 Å.", "The defect's own relaxation in HSE06 gained 0.02 eV at +2, 0.03 eV at +1, 0.02 eV at 0, 0.02 eV at −1 and 0.02 eV at −2. At a charge of 0 and −1 a carrier has a wide orbital, which in so small a cell gains up to 0.07 eV too much by exchange with itself, so it may be bound that much less.", "The following capture's numbers are only for information, and aren't settled, since its level isn't. At a charge of −1 the defect can capture a hole from the valence-band top, which frees 0.19 eV. The atoms then move, by 1.0 amu^½ Å in mass-weighted distance, and give 0.03 eV to phonons, so the emission peaks at 0.15 eV. They relax too little within the cell for the phonons' energy to be told from noise, but by a classical estimate the band is 0.10 eV wide at half its height at 300 K. As it came, that energy is 18 meV, for a Huang–Rhys factor of 1.8, which is only for information. The two states' parabolas cross 0.18 eV up, which is the classical barrier to capture without light. Any error in HSE06's gap passes into these energies.", "Where Au has a partly filled d or f shell, its levels are less sure, since its starting structures and spins come from semilocal functionals, and a hybrid too can misplace such a shell."], "on DD-RSH-CAM": ["Our DFT code then relaxed the perfect cell and six of the defect's structures in DD-RSH-CAM, on the same lattice but without dispersion forces. The perfect cell's atoms hardly moved. The valence-band top is the perfect cell's highest level, moved by DD-RSH-CAM's step from its k-point to the true top, and the gap of 0.4 eV is DD-RSH-CAM's by our DFT code. Spin–orbit coupling is left out, and may narrow that gap by up to a few tenths of an eV. DD-RSH-CAM's share of exact exchange falls from 100% at short range to 7% at long range, which is the inverse of the crystal's electronic permittivity, and is half way between at 0.4 Å.", "A carrier is widely spread in the hybrid. Such an electron's level is less sure, and for interstitial 3d metals in Si has come out too shallow. The levels beside a charge of −1 aren't settled.", "At each structure's end our DFT code searched for a lower electronic state, with the net spin free. The atoms were held in that search, so it can miss a state that is lower only once they have moved. For the states that count it found none more than 0.03 eV lower.", "With r²SCAN+rVV10, VASP also relaxed the states that are stable or nearly so in a larger supercell, of 128 atoms whose images lie 18.4 Å apart, and corrected them likewise. That changed their energies by +0.04 eV at +1, +0.15 eV at 0, +0.09 eV at −1 and −0.01 eV at −2. In that cell they and the perfect crystal were last relaxed with four k-points in place of one, which by itself changed their energies by up to 0.01 eV, except that a state with a trapped or a widely spread carrier kept one, and takes that change from a state without it. DD-RSH-CAM wasn't run in that cell, and its energies at those charges are given the same changes. Any other charge takes the change of the nearest one that was repeated.", "As the Fermi level rises through the gap, the defect's charge seems to go from 0 to −1. (0/−1) isn't settled, and came out 0.23 eV above the valence-band top and 0.21 eV below the conduction-band bottom. No positive state was found to be stable in the gap (though the crossing (+1/0) lies only 0.05 eV inside the valence band).", "Counting from the valence-band top, the study from r²SCAN+rVV10's energies, in HSE06's gap of 0.4 eV, has (0/−1) at 0.16 eV; (−1/−2) at 0.36 eV. That puts (0/−1) 0.20 eV and (−1/−2) 0.00 eV below HSE06's conduction-band bottom.", "At a charge of 0, it has 4 Sb at 2.66 to 2.70 Å, where In had 4 Sb at 2.82 Å. At a charge of −1, with one unpaired electron and 50% of the atoms' spin on three Sb and one Au, it has 4 Sb at 2.67 to 2.70 Å, where In had 4 Sb at 2.82 Å.", "The defect's own relaxation in DD-RSH-CAM gained 0.01 eV at +2, 0.02 eV at +1, 0.02 eV at 0, 0.02 eV at −1 and 0.02 eV at −2. At a charge of 0 and −1 a carrier has a wide orbital, which in so small a cell gains up to 0.11 eV too much by exchange with itself, so it may be bound that much less.", "The following capture's numbers are only for information, and aren't settled, since its level isn't. At a charge of −1 the defect can capture a hole from the valence-band top, which frees 0.23 eV. The atoms then move, by 1.0 amu^½ Å in mass-weighted distance, and give 0.03 eV to phonons, so the emission peaks at 0.20 eV. They relax too little within the cell for the phonons' energy to be told from noise, but by a classical estimate the band is 0.09 eV wide at half its height at 300 K. As it came, that energy is 18 meV, for a Huang–Rhys factor of 1.6, which is only for information. The two states' parabolas cross 0.33 eV up, which is the classical barrier to capture without light. Any error in DD-RSH-CAM's gap passes into these energies.", "Where Au has a partly filled d or f shell, its levels are less sure, since its starting structures and spins come from semilocal functionals, and a hybrid too can misplace such a shell."]}, "run_times": ["HSE06 single point, with a search for lower states, in our DFT code, 2 runs (54 atoms): 178 to 862 s each on 8 vCPUs (AMD EPYC, Intel Xeon).", "HSE06 relaxation, with a search for lower states, in our DFT code, 7 runs (54 atoms): 262 to 2,276 s each on 8 vCPUs (AMD EPYC, Intel Xeon).", "HSE06 band edges of the host in our DFT code (2 atoms): 27 s on 16 vCPUs (Intel Xeon).", "DD-RSH-CAM single point, with a search for lower states, in our DFT code, 2 runs (54 atoms): 212 to 407 s each on 8 vCPUs (AMD EPYC, Intel Xeon).", "DD-RSH-CAM relaxation, with a search for lower states, in our DFT code, 7 runs (54 atoms): 444 to 2,014 s each on 8 vCPUs (AMD EPYC, Intel Xeon).", "DD-RSH-CAM band edges of the host in our DFT code (2 atoms): 105 s on 16 vCPUs (Intel Xeon).", "HSE06 single point of a reference in our DFT code, 2 runs (1 atoms): 9 to 15 s each on 8 vCPUs (AMD EPYC).", "r²SCAN+rVV10 single point, with a search for lower states, in our DFT code, 4 runs (54 atoms): 55 to 180 s each on 8 vCPUs (AMD EPYC, Intel Xeon).", "r²SCAN+rVV10 single point of a reference in our DFT code, 2 runs (1 atoms): 3 to 5 s each on 8 vCPUs (AMD EPYC)."]}